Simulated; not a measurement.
{"material": "amorphous Al₀.₉Hf₀.₁O₁.₅₅ on Si", "family": "amorphous insulators on silicon, germanium and other cubic channels", "design": {"channel": "Si", "host": "Al", "guest": "Hf", "share": 0.1, "nitrogen": 0}, "what": "one periodic stack of amorphous Al₀.₉Hf₀.₁O₁.₅₅ and Si(001), with two interfaces", "formula": "Al46Hf5O95Si88", "method": "A stack is periodic, with two abrupt interfaces on Si(001), and has no native oxide, interlayer, hydrogen or fixed charge. The insulator has just enough extra anions to take the electrons of the faces' cut bonds. The insulator was melted and quenched between the faces by the learned potential PET-MAD, with every mass set to 25 u, under restraints that keep the channel whole, its back bonds free of anions, the anions apart and the film unpolarised. Then r²SCAN relaxed it for up to about eight steps at one k-point, with the channel's inner planes held, and lined up the two sides by the potentials at their atoms. The insulator's edges are medians over 6 cells of the glass alone, which PET-MAD quenched and r²SCAN relaxed. They are from PBE0 with 1/ε∞ of exact exchange, in one snapshot of PET-MAD's zero-point and 300 K vibrations. The channel's edges are HSE06's at r²SCAN's lattice, with the valence edge raised as spin–orbit coupling raises r²SCAN's. The code is our DFT code, but for the channel's lattice and spin–orbit shift and the glass's ε∞, which are VASP's.", "check_against_measurements": {"summary": "This method failed its check, against internal photoemission from one group on 12 channels and photoemission from seven groups on silicon. Between channels, a change in the insulator's conduction edge over the channel's valence edge was 0.68 eV off (root mean square), where 0.5 was allowed and predicting no change gives 0.70. A change of insulator was 0.69 eV off for electrons, against 0.64, and 0.87 for holes, against 0.92. Without silica, both were about twice as far off as predicting no change. Against internal photoemission, the conduction edges of insulators other than silica lay 0.5 eV too low on silicon, on average, and 0.5 eV too high on germanium. Barriers for holes were 0.7 eV too high on average, and Al₂O₃'s and HfO₂'s on silicon 0.9 to 2.3 eV too high. Nine of the alloy channels weren't compared, SiGe among them. The channel's gap, which the barrier for electrons subtracts, is unchecked, as are the density, the permittivity and the bonds.", "properties": {}}, "caveats": ["The potential feels no long-range field, and it sets where the ions near the interface end up, and so the interface's dipole. Melting eight pairs again in r²SCAN moved their mean barriers by up to 0.7 eV, and the standard errors leave that out.", "A stack has a gap if r²SCAN gives it over 0.3 eV at its one k-point. The others are averaged in, and the mean is unsound if they are the majority.", "By our own rule, a cell is partly crystallised if its cations' strongest Bragg peak is over half a perfect crystal's. Glassy ones have 0.15 to 0.4 of it, and some lie between.", "The hybrid's gaps of these glasses can miss those of real films by about 2 eV either way. Silica's is 9.9 eV against a measured 8.9 (Afanas'ev and Stesmans, 2000)."], "why_null": "On silicon, melts by this potential put the conduction edges of Al₂O₃, AlN and ZrO₂ 0.9 to 1.7 eV below those from internal photoemission, so such melts' barriers are left null where the cations are mostly Al or mostly Zr.", "against_photoemission": "This very pair wasn't compared. In the check's Al₂O₃ on Si, the insulator's conduction edge over the channel's valence edge is 1.37 eV below the median of 4 series of measurements (whose values span 0.6 eV), and the barrier for holes is 1.87 eV above the median of 6 series of measurements (whose values span 1.0 eV). This design may miss by another amount.", "this_stack": {"electron_barrier_ev": null, "hole_barrier_ev": null, "r2scan_gap_at_one_k_point_ev": 1.244}, "mean_of_all_stacks": {"electron_barrier_ev": null, "hole_barrier_ev": null, "percent_with_a_gap": 90.0}, "partly_crystallised": false, "strongest_bragg_peak_of_the_cations": 0.23, "mean_atom_of_the_channel_faces": {"bonds_to_insulator_anions": 2.0, "bonds_to_insulator_cations": 0.0, "bonds_along_the_face": 0.0, "share_with_under_four_bonds": 0.0}, "largest_force_left_ev_angstrom": 0.047, "quench_ps": 14.1, "structure_from_learned_potential": {"lattice_angstrom": [[10.88, 0.0, 0.0], [0.0, 10.88, 0.0], [0.0, 0.0, 31.38]], "sites_fractional": [["Si", 0.9666, 0.9785, 0.4377], ["Si", 0.2668, 0.2657, 0.434], ["Si", 0.0211, 0.525, 0.435], ["Si", 0.2242, 0.7311, 0.4291], ["Si", 0.5225, 0.0246, 0.4333], ["Si", 0.7176, 0.24, 0.4295], ["Si", 0.4558, 0.4836, 0.4263], ["Si", 0.7596, 0.7689, 0.4406], ["Si", 0.1202, 0.3737, 0.3922], ["Si", 0.3721, 0.1234, 0.3907], ["Si", 0.1119, 0.8776, 0.3915], ["Si", 0.357, 0.624, 0.3835], ["Si", 0.6124, 0.3802, 0.3877], ["Si", 0.8678, 0.1248, 0.3924], ["Si", 0.6233, 0.8714, 0.3931], ["Si", 0.8697, 0.6286, 0.3943], ["Si", 0.997, 0.2473, 0.3486], ["Si", 0.2455, 0.9975, 0.3483], ["Si", 0.9935, 0.7487, 0.3475], ["Si", 0.2393, 0.4915, 0.3441], ["Si", 0.4959, 0.2468, 0.3456], ["Si", 0.7472, 0.9971, 0.3477], ["Si", 0.4982, 0.7495, 0.3474], ["Si", 0.7495, 0.5023, 0.3482], ["Si", 0.125, 0.125, 0.3034], ["Si", 0.375, 0.375, 0.3034], ["Si", 0.125, 0.625, 0.3034], ["Si", 0.375, 0.875, 0.3034], ["Si", 0.625, 0.125, 0.3034], ["Si", 0.875, 0.375, 0.3034], ["Si", 0.625, 0.625, 0.3034], ["Si", 0.875, 0.875, 0.3034], ["Si", 0.0, 0.0, 0.26], ["Si", 0.25, 0.25, 0.26], ["Si", 0.0, 0.5, 0.26], ["Si", 0.25, 0.75, 0.26], ["Si", 0.5, 0.0, 0.26], ["Si", 0.75, 0.25, 0.26], ["Si", 0.5, 0.5, 0.26], ["Si", 0.75, 0.75, 0.26], ["Si", 0.125, 0.375, 0.2167], ["Si", 0.375, 0.125, 0.2167], ["Si", 0.125, 0.875, 0.2167], ["Si", 0.375, 0.625, 0.2167], ["Si", 0.625, 0.375, 0.2167], ["Si", 0.875, 0.125, 0.2167], ["Si", 0.625, 0.875, 0.2167], ["Si", 0.875, 0.625, 0.2167], ["Si", 0.0, 0.25, 0.1734], ["Si", 0.25, 0.0, 0.1734], ["Si", 0.0, 0.75, 0.1734], ["Si", 0.25, 0.5, 0.1734], ["Si", 0.5, 0.25, 0.1734], ["Si", 0.75, 0.0, 0.1734], ["Si", 0.5, 0.75, 0.1734], ["Si", 0.75, 0.5, 0.1734], ["Si", 0.125, 0.125, 0.13], ["Si", 0.375, 0.375, 0.13], ["Si", 0.125, 0.625, 0.13], ["Si", 0.375, 0.875, 0.13], ["Si", 0.625, 0.125, 0.13], ["Si", 0.875, 0.375, 0.13], ["Si", 0.625, 0.625, 0.13], ["Si", 0.875, 0.875, 0.13], ["Si", 0.0058, 0.9928, 0.085], ["Si", 0.2548, 0.2481, 0.0843], ["Si", 0.0063, 0.4928, 0.0853], ["Si", 0.2552, 0.7475, 0.0858], ["Si", 0.4976, 0.0005, 0.0872], ["Si", 0.7573, 0.2471, 0.0863], ["Si", 0.5049, 0.4917, 0.0863], ["Si", 0.7577, 0.7482, 0.0879], ["Si", 0.1322, 0.3696, 0.0383], ["Si", 0.3849, 0.1254, 0.0395], ["Si", 0.1389, 0.8722, 0.0393], ["Si", 0.3815, 0.6181, 0.0437], ["Si", 0.637, 0.3724, 0.0421], ["Si", 0.8809, 0.1195, 0.0425], ["Si", 0.6302, 0.8771, 0.0483], ["Si", 0.8861, 0.6259, 0.0443], ["Si", 0.0244, 0.2177, 0.9974], ["Si", 0.2448, 0.0187, 0.9941], ["Si", 0.0358, 0.7198, 0.9997], ["Si", 0.2454, 0.5169, 0.996], ["Si", 0.5352, 0.2301, 0.9976], ["Si", 0.7298, 0.0146, 0.0023], ["Si", 0.5295, 0.7318, 0.0072], ["Si", 0.7399, 0.5265, 0.0017], ["O", 0.1599, 0.0283, 0.7721], ["O", 0.9935, 0.2712, 0.6428], ["O", 0.3903, 0.3683, 0.6929], ["O", 0.8088, 0.0151, 0.5425], ["O", 0.6738, 0.7568, 0.6768], ["O", 0.488, 0.9886, 0.4847], ["Al", 0.9843, 0.6618, 0.589], ["Al", 0.1712, 0.0793, 0.5097], ["Al", 0.9961, 0.2629, 0.7015], ["O", 0.3509, 0.3747, 0.8797], ["O", 0.7066, 0.9207, 0.6226], ["O", 0.2598, 0.5286, 0.7491], ["O", 0.0744, 0.7722, 0.5603], ["Al", 0.4789, 0.786, 0.7835], ["O", 0.8891, 0.1331, 0.7077], ["O", 0.7977, 0.4938, 0.9564], ["O", 0.3614, 0.1108, 0.7227], ["Al", 0.4188, 0.8722, 0.9235], ["O", 0.936, 0.9949, 0.81], ["Al", 0.2077, 0.4633, 0.6073], ["O", 0.818, 0.5969, 0.777], ["O", 0.3403, 0.785, 0.8872], ["Al", 0.9945, 0.2381, 0.9006], ["O", 0.9329, 0.2616, 0.5372], ["O", 0.2966, 0.9809, 0.9428], ["Al", 0.5144, 0.0477, 0.845], ["O", 0.0424, 0.4645, 0.7977], ["O", 0.4749, 0.9088, 0.6526], ["Al", 0.3834, 0.8686, 0.5047], ["O", 0.2756, 0.2939, 0.7996], ["Al", 0.4381, 0.0381, 0.6218], ["O", 0.4826, 0.9566, 0.7978], ["O", 0.3262, 0.7294, 0.7959], ["O", 0.1358, 0.1189, 0.9847], ["O", 0.5593, 0.2087, 0.7447], ["O", 0.6158, 0.7361, 0.8254], ["Al", 0.4623, 0.4178, 0.9213], ["O", 0.8251, 0.6751, 0.5936], ["Al", 0.1165, 0.651, 0.6802], ["O", 0.6311, 0.1185, 0.9845], ["Hf", 0.9142, 0.3604, 0.5938], ["O", 0.3491, 0.5162, 0.5807], ["Al", 0.1978, 0.6886, 0.7568], ["O", 0.5717, 0.3877, 0.6037], ["Al", 0.6799, 0.5118, 0.5858], ["O", 0.0304, 0.9794, 0.6337], ["Al", 0.4652, 0.4008, 0.5605], ["O", 0.7014, 0.2696, 0.6825], ["O", 0.0503, 0.6171, 0.7283], ["Hf", 0.2113, 0.7507, 0.8475], ["Hf", 0.6873, 0.85, 0.8666], ["Al", 0.8602, 0.3801, 0.5047], ["O", 0.5318, 0.041, 0.5735], ["O", 0.2939, 0.806, 0.4665], ["O", 0.022, 0.0384, 0.4845], ["O", 0.094, 0.1117, 0.8947], ["O", 0.7619, 0.3032, 0.4728], ["Al", 0.9897, 0.0029, 0.8652], ["O", 0.8933, 0.1631, 0.865], ["O", 0.2776, 0.025, 0.6161], ["Al", 0.7268, 0.1581, 0.7249], ["Al", 0.8543, 0.8239, 0.9339], ["O", 0.6405, 0.0149, 0.7156], ["O", 0.7408, 0.7225, 0.9113], ["Al", 0.941, 0.5261, 0.7554], ["O", 0.7812, 0.9358, 0.9631], ["O", 0.5688, 0.5181, 0.5397], ["Al", 0.483, 0.0136, 0.7445], ["O", 0.6612, 0.5065, 0.7034], ["Hf", 0.1396, 0.1502, 0.6213], ["Al", 0.6133, 0.2876, 0.7923], ["Al", 0.9374, 0.0972, 0.5325], ["O", 0.5342, 0.9377, 0.8899], ["Al", 0.3647, 0.2518, 0.8423], ["Al", 0.7398, 0.5503, 0.9078], ["Al", 0.2157, 0.4545, 0.897], ["O", 0.5869, 0.6565, 0.6036], ["O", 0.4376, 0.2581, 0.5371], ["O", 0.1239, 0.2914, 0.7366], ["Al", 0.1821, 0.399, 0.7738], ["O", 0.4901, 0.5784, 0.463], ["O", 0.8016, 0.4531, 0.5506], ["Al", 0.629, 0.2601, 0.6315], ["O", 0.6168, 0.4403, 0.8008], ["Al", 0.6268, 0.9109, 0.6739], ["Al", 0.0415, 0.9215, 0.7736], ["Al", 0.5632, 0.6442, 0.5047], ["Al", 0.3344, 0.5111, 0.6979], ["O", 0.1487, 0.5823, 0.868], ["Al", 0.6662, 0.5892, 0.7924], ["O", 0.4997, 0.1679, 0.6495], ["O", 0.5215, 0.2112, 0.8314], ["O", 0.223, 0.1948, 0.4771], ["O", 0.6919, 0.7198, 0.4836], ["O", 0.9613, 0.2594, 0.9535], ["Al", 0.9915, 0.0117, 0.6885], ["O", 0.2148, 0.3042, 0.6034], ["O", 0.0498, 0.7232, 0.6375], ["O", 0.4474, 0.8572, 0.7284], ["O", 0.9822, 0.8947, 0.7232], ["O", 0.121, 0.1216, 0.6881], ["O", 0.5856, 0.5007, 0.9051], ["Al", 0.4257, 0.6687, 0.5869], ["O", 0.8736, 0.9003, 0.8844], ["O", 0.1009, 0.775, 0.7927], ["Al", 0.8149, 0.1033, 0.8207], ["O", 0.4722, 0.7994, 0.9667], ["O", 0.3166, 0.7613, 0.6179], ["Al", 0.0034, 0.4943, 0.8532], ["O", 0.1266, 0.6282, 0.4476], ["O", 0.9866, 0.7691, 0.9546], ["O", 0.4358, 0.6356, 0.6825], ["O", 0.685, 0.02, 0.8374], ["O", 0.2989, 0.4822, 0.9463], ["O", 0.046, 0.5033, 0.5901], ["O", 0.1374, 0.616, 0.985], ["O", 0.8581, 0.5219, 0.8704], ["O", 0.9088, 0.4025, 0.7155], ["Al", 0.7051, 0.0408, 0.5824], ["O", 0.1345, 0.9118, 0.8661], ["Hf", 0.1517, 0.857, 0.6069], ["Al", 0.4553, 0.2323, 0.7018], ["O", 0.6302, 0.6285, 0.993], ["O", 0.9658, 0.4692, 0.4784], ["Al", 0.7111, 0.7529, 0.6205], ["O", 0.208, 0.5272, 0.6598], ["O", 0.4815, 0.294, 0.9552], ["O", 0.3499, 0.0971, 0.8637], ["O", 0.865, 0.8744, 0.452], ["O", 0.0872, 0.0888, 0.5591], ["O", 0.4543, 0.7475, 0.5348], ["Al", 0.2058, 0.1422, 0.7394], ["Al", 0.5883, 0.6402, 0.7037], ["O", 0.3667, 0.3742, 0.4458], ["O", 0.7905, 0.4482, 0.6301], ["O", 0.7582, 0.2026, 0.7808], ["O", 0.7403, 0.1891, 0.6007], ["Al", 0.3768, 0.7913, 0.68], ["O", 0.0776, 0.3721, 0.8844], ["O", 0.229, 0.7525, 0.7033], ["Al", 0.4476, 0.1028, 0.5288], ["Al", 0.7712, 0.4166, 0.6854], ["Al", 0.2281, 0.0275, 0.8918], ["O", 0.6191, 0.1341, 0.4443], ["O", 0.3053, 0.0, 0.5281], ["O", 0.561, 0.6663, 0.757]]}, "structure_after_r2scan": {"lattice_angstrom": [[10.88, 0.0, 0.0], [0.0, 10.88, 0.0], [0.0, 0.0, 31.38]], "sites_fractional": [["Si", 0.9681, 0.9813, 0.4377], ["Si", 0.2731, 0.2639, 0.4348], ["Si", 0.0248, 0.5249, 0.4352], ["Si", 0.2249, 0.7315, 0.4298], ["Si", 0.5235, 0.0287, 0.4332], ["Si", 0.7211, 0.2395, 0.4308], ["Si", 0.4576, 0.4842, 0.4273], ["Si", 0.7643, 0.7721, 0.4397], ["Si", 0.1231, 0.3723, 0.3935], ["Si", 0.3748, 0.1249, 0.3901], ["Si", 0.1144, 0.8796, 0.3923], ["Si", 0.3587, 0.6242, 0.3844], ["Si", 0.6162, 0.3818, 0.3894], ["Si", 0.869, 0.126, 0.3925], ["Si", 0.6236, 0.8727, 0.3938], ["Si", 0.8729, 0.629, 0.3947], ["Si", 0.9987, 0.2483, 0.3486], ["Si", 0.2468, 0.9985, 0.348], ["Si", 0.9953, 0.7501, 0.3477], ["Si", 0.2406, 0.4919, 0.3446], ["Si", 0.4995, 0.25, 0.3459], ["Si", 0.7475, 0.9978, 0.3478], ["Si", 0.4988, 0.7498, 0.3475], ["Si", 0.751, 0.5033, 0.3483], ["Si", 0.125, 0.125, 0.3034], ["Si", 0.375, 0.375, 0.3034], ["Si", 0.125, 0.625, 0.3034], ["Si", 0.375, 0.875, 0.3034], ["Si", 0.625, 0.125, 0.3034], ["Si", 0.875, 0.375, 0.3034], ["Si", 0.625, 0.625, 0.3034], ["Si", 0.875, 0.875, 0.3034], ["Si", 0.0, 0.0, 0.26], ["Si", 0.25, 0.25, 0.26], ["Si", 0.0, 0.5, 0.26], ["Si", 0.25, 0.75, 0.26], ["Si", 0.5, 0.0, 0.26], ["Si", 0.75, 0.25, 0.26], ["Si", 0.5, 0.5, 0.26], ["Si", 0.75, 0.75, 0.26], ["Si", 0.125, 0.375, 0.2167], ["Si", 0.375, 0.125, 0.2167], ["Si", 0.125, 0.875, 0.2167], ["Si", 0.375, 0.625, 0.2167], ["Si", 0.625, 0.375, 0.2167], ["Si", 0.875, 0.125, 0.2167], ["Si", 0.625, 0.875, 0.2167], ["Si", 0.875, 0.625, 0.2167], ["Si", 0.0, 0.25, 0.1734], ["Si", 0.25, 0.0, 0.1734], ["Si", 0.0, 0.75, 0.1734], ["Si", 0.25, 0.5, 0.1734], ["Si", 0.5, 0.25, 0.1734], ["Si", 0.75, 0.0, 0.1734], ["Si", 0.5, 0.75, 0.1734], ["Si", 0.75, 0.5, 0.1734], ["Si", 0.125, 0.125, 0.13], ["Si", 0.375, 0.375, 0.13], ["Si", 0.125, 0.625, 0.13], ["Si", 0.375, 0.875, 0.13], ["Si", 0.625, 0.125, 0.13], ["Si", 0.875, 0.375, 0.13], ["Si", 0.625, 0.625, 0.13], ["Si", 0.875, 0.875, 0.13], ["Si", 0.004, 0.9949, 0.0849], ["Si", 0.2531, 0.2491, 0.0845], ["Si", 0.0046, 0.4949, 0.0855], ["Si", 0.2535, 0.7487, 0.0858], ["Si", 0.4964, 0.0018, 0.0874], ["Si", 0.7551, 0.249, 0.0861], ["Si", 0.5032, 0.4939, 0.0862], ["Si", 0.7558, 0.7498, 0.0878], ["Si", 0.1301, 0.3719, 0.0386], ["Si", 0.3829, 0.1276, 0.0396], ["Si", 0.1364, 0.874, 0.0393], ["Si", 0.3796, 0.6208, 0.0433], ["Si", 0.6348, 0.3756, 0.0418], ["Si", 0.8782, 0.1214, 0.0422], ["Si", 0.6282, 0.8793, 0.0482], ["Si", 0.8835, 0.6274, 0.0442], ["Si", 0.0218, 0.2218, 0.998], ["Si", 0.2409, 0.0231, 0.9949], ["Si", 0.0317, 0.7231, 0.9999], ["Si", 0.2408, 0.5207, 0.9967], ["Si", 0.5315, 0.234, 0.998], ["Si", 0.7257, 0.0179, 0.0023], ["Si", 0.5265, 0.7359, 0.0069], ["Si", 0.737, 0.5301, 0.0014], ["O", 0.1582, 0.0437, 0.772], ["O", 0.985, 0.2848, 0.6446], ["O", 0.3672, 0.3733, 0.6895], ["O", 0.8116, 0.0152, 0.5423], ["O", 0.6698, 0.7694, 0.6782], ["O", 0.479, 0.9973, 0.4847], ["Al", 0.9878, 0.6984, 0.5859], ["Al", 0.1712, 0.0765, 0.5099], ["Al", 0.99, 0.2783, 0.7025], ["O", 0.3453, 0.3792, 0.8791], ["O", 0.7023, 0.9297, 0.6232], ["O", 0.2558, 0.5409, 0.7475], ["O", 0.0753, 0.8067, 0.5562], ["Al", 0.4779, 0.7896, 0.7832], ["O", 0.8902, 0.1448, 0.7102], ["O", 0.7926, 0.4988, 0.9555], ["O", 0.3661, 0.1272, 0.726], ["Al", 0.4166, 0.8815, 0.9239], ["O", 0.9337, 0.0043, 0.8097], ["Al", 0.2081, 0.4926, 0.6036], ["O", 0.8154, 0.6149, 0.7752], ["O", 0.335, 0.801, 0.8862], ["Al", 0.9908, 0.2454, 0.9006], ["O", 0.9423, 0.2671, 0.5403], ["O", 0.293, 0.9881, 0.943], ["Al", 0.5107, 0.0552, 0.8438], ["O", 0.0406, 0.4832, 0.7968], ["O", 0.4715, 0.9262, 0.6542], ["Al", 0.3841, 0.8707, 0.505], ["O", 0.2708, 0.3023, 0.7974], ["Al", 0.4405, 0.0537, 0.6218], ["O", 0.4784, 0.9616, 0.7972], ["O", 0.3241, 0.7368, 0.7956], ["O", 0.1317, 0.1219, 0.9846], ["O", 0.5683, 0.2526, 0.7401], ["O", 0.6132, 0.7465, 0.8246], ["Al", 0.4555, 0.422, 0.9219], ["O", 0.83, 0.6972, 0.5937], ["Al", 0.1137, 0.6777, 0.6775], ["O", 0.6275, 0.1225, 0.9847], ["Hf", 0.9477, 0.3904, 0.5922], ["O", 0.3581, 0.5274, 0.5813], ["Al", 0.1964, 0.7015, 0.7552], ["O", 0.5835, 0.3985, 0.6046], ["Al", 0.6935, 0.519, 0.5857], ["O", 0.034, 0.0029, 0.6337], ["Al", 0.4766, 0.4103, 0.5613], ["O", 0.7166, 0.2796, 0.6787], ["O", 0.0476, 0.6346, 0.7253], ["Hf", 0.2082, 0.7595, 0.8469], ["Hf", 0.6839, 0.8596, 0.8669], ["Al", 0.866, 0.379, 0.5055], ["O", 0.5271, 0.0426, 0.5727], ["O", 0.2942, 0.8046, 0.4679], ["O", 0.0227, 0.0447, 0.4848], ["O", 0.0913, 0.1198, 0.8942], ["O", 0.7691, 0.2964, 0.4749], ["Al", 0.9854, 0.0117, 0.8651], ["O", 0.8888, 0.1701, 0.8652], ["O", 0.2805, 0.0573, 0.617], ["Al", 0.7238, 0.1772, 0.7243], ["Al", 0.8495, 0.8292, 0.9336], ["O", 0.6311, 0.0332, 0.7165], ["O", 0.7355, 0.7288, 0.9103], ["Al", 0.9395, 0.5449, 0.7538], ["O", 0.7741, 0.9405, 0.9621], ["O", 0.5814, 0.5241, 0.5401], ["Al", 0.4747, 0.0135, 0.7436], ["O", 0.6583, 0.5151, 0.6977], ["Hf", 0.1334, 0.1704, 0.6222], ["Al", 0.6129, 0.3035, 0.7917], ["Al", 0.9382, 0.1021, 0.534], ["O", 0.5309, 0.9473, 0.8897], ["Al", 0.3596, 0.2586, 0.8406], ["Al", 0.7332, 0.5563, 0.9074], ["Al", 0.2109, 0.4604, 0.8969], ["O", 0.5917, 0.6654, 0.6043], ["O", 0.438, 0.2645, 0.5418], ["O", 0.1169, 0.3063, 0.7373], ["Al", 0.1784, 0.4138, 0.7732], ["O", 0.4907, 0.5766, 0.4649], ["O", 0.8158, 0.4613, 0.5508], ["Al", 0.6347, 0.265, 0.6303], ["O", 0.6224, 0.4535, 0.8045], ["Al", 0.6245, 0.9244, 0.6748], ["Al", 0.0417, 0.9347, 0.7732], ["Al", 0.5694, 0.6477, 0.504], ["Al", 0.3263, 0.5222, 0.6954], ["O", 0.1464, 0.5907, 0.8681], ["Al", 0.6665, 0.6018, 0.7931], ["O", 0.5011, 0.1827, 0.65], ["O", 0.5152, 0.2181, 0.8275], ["O", 0.2399, 0.1877, 0.479], ["O", 0.6967, 0.7226, 0.4829], ["O", 0.9607, 0.2654, 0.9538], ["Al", 0.9954, 0.0285, 0.6891], ["O", 0.1668, 0.3375, 0.5966], ["O", 0.0589, 0.7566, 0.6341], ["O", 0.4484, 0.8593, 0.7279], ["O", 0.9877, 0.9071, 0.7221], ["O", 0.1252, 0.1389, 0.6885], ["O", 0.5784, 0.5064, 0.9055], ["Al", 0.4328, 0.6818, 0.5868], ["O", 0.87, 0.9074, 0.8842], ["O", 0.1004, 0.7872, 0.7916], ["Al", 0.8117, 0.1121, 0.8203], ["O", 0.4701, 0.8031, 0.9658], ["O", 0.321, 0.7806, 0.6153], ["Al", 0.9995, 0.5047, 0.8528], ["O", 0.1291, 0.6282, 0.4491], ["O", 0.9802, 0.7728, 0.955], ["O", 0.4327, 0.6439, 0.6811], ["O", 0.6816, 0.0284, 0.8369], ["O", 0.2941, 0.485, 0.9465], ["O", 0.0559, 0.5461, 0.5858], ["O", 0.1332, 0.6194, 0.9846], ["O", 0.8532, 0.5321, 0.8694], ["O", 0.9055, 0.4185, 0.7162], ["Al", 0.7013, 0.0412, 0.5802], ["O", 0.1289, 0.9192, 0.8655], ["Hf", 0.1587, 0.8907, 0.6012], ["Al", 0.4533, 0.2492, 0.7012], ["O", 0.6285, 0.6335, 0.9928], ["O", 0.9712, 0.4665, 0.4786], ["Al", 0.7119, 0.7637, 0.6217], ["O", 0.2039, 0.5501, 0.657], ["O", 0.4771, 0.2976, 0.9553], ["O", 0.346, 0.1046, 0.8627], ["O", 0.8691, 0.8765, 0.453], ["O", 0.0907, 0.0869, 0.5605], ["O", 0.4615, 0.7523, 0.5343], ["Al", 0.2068, 0.1621, 0.7413], ["Al", 0.5851, 0.6476, 0.703], ["O", 0.3709, 0.3733, 0.4475], ["O", 0.811, 0.4676, 0.6284], ["O", 0.754, 0.2123, 0.7812], ["O", 0.731, 0.1853, 0.5986], ["Al", 0.3763, 0.8011, 0.6779], ["O", 0.072, 0.3803, 0.8834], ["O", 0.2304, 0.7684, 0.7027], ["Al", 0.4407, 0.1094, 0.5292], ["Al", 0.776, 0.4302, 0.6819], ["Al", 0.2245, 0.0333, 0.8914], ["O", 0.6208, 0.1356, 0.4462], ["O", 0.3008, 0.9941, 0.5318], ["O", 0.5571, 0.6671, 0.7568]]}, "definitions": "The barrier for holes is the channel's valence edge less the insulator's, and that for electrons is the insulator's conduction edge less the channel's. By our own rule, the glass's valence edge passes over one filled level for every 20 anions, which in oxides usually puts it 0.2 to 0.7 eV under the highest, and with nitrogen can put it further. Its conduction edge passes over up to as many empty levels that are spread over fewer than ten atoms.", "run_times": ["r²SCAN and HSE06 on the channel's crystal in our DFT code (8 atoms): 26 s on 16 vCPUs (Intel Xeon).", "melt, quench and vibrations of the glass with PET-MAD, 6 runs (120 atoms): 1,011 to 3,952 s each on 4 vCPUs (AMD EPYC, Intel Xeon).", "r²SCAN relaxation of the glass in our DFT code, 6 runs (120 atoms): 106 to 282 s each on 16 vCPUs (AMD EPYC, Intel Xeon).", "levels of the glass in our DFT code, once with HSE06 and twice with dielectric-dependent PBE0, 6 runs (120 atoms): 231 to 403 s each on 16 vCPUs (AMD EPYC, Intel Xeon).", "melt and quench of the insulator on the channel with PET-MAD, 10 runs (234 atoms): 991 to 3,363 s each on 16 vCPUs (AMD EPYC).", "r²SCAN relaxation of the stack in our DFT code, 10 runs (234 atoms): 95 to 232 s each on 16 vCPUs (AMD EPYC, Intel Xeon)."]}